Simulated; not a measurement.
{"formula": "Sr6ScAl(BO3)6", "space_group": "R-3", "property": "point defect", "of": {"defect": "Sr vacancy"}, "method": {"name": "r²SCAN supercell at one k-point, searched from several starting structures in PBEsol, corrected for its size, and set against HSE06's band edges", "program": "VASP 6.6.1, with our DFT code for the band edges and the permittivity, and pydefect 0.10.1 for the correction"}, "notes": ["Charges from +4 to −2 were calculated, in a supercell of 128 atoms whose images lie 12.0 Å apart. There, at one mean-value k-point, away from Γ, VASP relaxed 67 defect structures with PBEsol, and then, with r²SCAN, the best at each charge that the defect held. A relaxation stops, often at its first step in the second functional, once it is predicted to gain under 4 meV more in the first or 8 meV in the second, and that gain is counted. One that runs out of steps may have up to 50 meV left. The size correction (after Kumagai and Oba) uses a static permittivity of 9.9 to 10.5 by axis.", "The remaining notes are on the crystal's structure and ground state.", "The gap in r²SCAN is typically 20 to 30% too narrow, by our tests."], "caution": "Some of these results are doubtful; see the notes after them.", "structure": {"cell": {"a": 12.04, "c": 9.002}, "sites": [["Sr", "18f", 0.0401, 0.4727, 0.305], ["Sc", "3a", 0, 0, 0], ["Al", "3b", 0, 0, 0.5], ["B", "18f", 0.056, 0.1864, 0.2388], ["O", "18f", 0.0108, 0.2643, 0.1914], ["O", "18f", 0.0279, 0.8754, 0.1428], ["O", "18f", 0.0439, 0.1501, 0.3862]], "relaxed_in": "r²SCAN", "starting_structure": "a calculated one from the Materials Cloud three-dimensional crystals database, as copied in the data set Massive Atomic Diversity"}, "values": {"stable_charges": null, "transition_levels": null, "formation_energy_with_fermi_level_at_valence_band_top_eV": null, "formation_energy_with_fermi_level_in_mid_gap_eV": null}, "ground_state": {"method": "r²SCAN", "program": "our DFT code", "energy_above_hull_meV_per_atom": 0, "magnetic_order": "none"}, "notes_on_the_results": {"notes": ["The band edges are HSE06's, by our DFT code, 6.9 eV apart. Aligned by the mean electrostatic potential, HSE06's valence-band top lies 0.85 eV below r²SCAN's, and its conduction-band bottom 0.62 eV above r²SCAN's, whose gap is 5.41 eV with the supercell's settings. Unless it is said below, a deep level stays put while those edges move, so its depth changes by that edge's shift.", "The defect's levels aren't settled, since at a charge of 0 a run didn't finish or didn't settle.", "The study goes on without counting those runs of the defect, so none of the numbers below is settled. As the Fermi level rises through the gap, the defect's charge goes from 0 to −1, then −2. (0/−1) isn't settled: at a charge of 0, a state that holds its hole may be missing. (−1/−2) lies 2.00 eV above the valence-band top and 4.89 eV below the conduction-band bottom: its hole traps itself on a single O (one with 1 B and 3 Sr neighbours). That comes from the closed shell's own orbital, counted from the band edge, which avoids the self-interaction that spreads such a carrier. This level moves with that edge, so HSE06's shift is no part of its depth. It isn't known whether the defect can turn positive.", "At a charge of −2, its 9 nearest O (at first 2.52 to 2.78 Å away) move by up to 0.2 Å outwards, and its 3 nearest B (at first 2.87 to 3.02 Å away) move about 0.05 Å inwards. At a charge of −1 the defect has the trapped hole. 70% of its orbital is on one O, with 21% on another O nearby. The first O's bond to B, of 1.35 Å, lengthens by 0.04 Å, and its 3 bonds to Sr, of 2.45 to 2.65 Å, lengthen by between 0.07 and 0.25 Å.", "Formation energy, not settled: 0.10 eV with the Fermi level in mid-gap (4.76 eV or less at the valence-band top and −6.79 eV at the conduction-band bottom), under the conditions of growth that favour the defect most, with a chemical potential, counted from the element at 0 K, of −5.95 eV for Sr, in equilibrium with O₂ gas at 1000 K and 1 bar, solid SrAlB₃O₇ (structure by analogy), solid ScBO₃ from the Materials Project and solid SrB₄O₇ from the Materials Project. Under the conditions that favour it least, it costs 4.04 eV more. Where the energy is below zero, the defect would form until it had moved the Fermi level.", "At a charge of −1 the defect can capture an electron from the conduction-band bottom, which frees 4.89 eV. Its luminescence isn't settled, since its levels aren't, so these numbers are only for information. The atoms then move, by 3.0 amu^½ Å in mass-weighted distance, and give 1.38 eV to phonons, so the emission peaks at 3.51 eV. Of that relaxation, 0.38 eV is the correction for the cell's size, mostly for the ions' polarisation beyond it. The motion and its forces are only those within the cell. By the forces that set off that motion, the phonons' mean energy is 87 meV, and so the Huang–Rhys factor is 16. That makes the band 0.82 eV wide at half its height in the cold, and 0.84 eV at 300 K. The two states' parabolas cross 2.2 eV up, which is the classical barrier to capture without light. Any error in HSE06's gap passes into these energies.", "At a charge of +2 and 0 at least one starting structure didn't settle, or rearranged the whole cell, and is left out. At a charge of 0 or above, the vacancy's holes can bond the anions around it in many ways. So further starting structures brought those anions together, or moved one towards the empty site. The most promising new structures, if any, were also relaxed in r²SCAN, and count where it finds them clearly lower. A still lower one isn't ruled out.", "These further numbers aren't settled. States at a charge of +3, +1 and 0 aren't counted, since this method can't put a further, loosely held hole on the same footing as the trapped first one. If they are counted, then by r²SCAN's own states, at +4, +3, +2, +1, 0, −1 and −2, without the trapped one, (+3/+1) lies 0.44 eV above the valence-band top, (+1/0) lies 0.81 eV above the valence-band top and (0/−1) lies 1.13 eV above the valence-band top."], "on_the_method": {"known_error": "This sort of defect wasn't checked systematically, but donors' levels deeper than 0.1 eV were 0.4 eV from measured ones on average, and anion vacancies' 0.6 eV; formation energies were 0.5 eV off for Schottky and Frenkel pairs, nearly all in halides, and a like calculation of neutral oxygen vacancies was 0.8 eV off."}}, "run_times": {"this_property": ["Our DFT code, r²SCAN single point (32 atoms, 3×3×3 k-mesh): 7 s on 4 vCPUs (Intel Xeon 6975P-C).", "Our DFT code, HSE06 single point with band energies (32 atoms, 3×3×3 k-mesh, bands at 4 k-points): 2.0 min on 16 vCPUs (AMD EPYC).", "Our DFT code, r²SCAN single point with band energies (32 atoms, 4×4×4 k-mesh, bands at 4 k-points): 4 s on 16 vCPUs (AMD EPYC).", "Our DFT code, r²SCAN DFPT Γ-point phonons, permittivity and Born charges with their ground state (32 atoms, 3×3×3 k-mesh, further k-points of its own for the field's response): 55 s on 16 vCPUs (AMD EPYC).", "pydefect, finite-size charge corrections, 54 runs: 2 to 4 s each on 4 vCPUs, summing to 2.2 min.", "Its runs, timed or not, include those on the perfect crystal, and any on an element, but not those behind its hull of competing phases."]}}